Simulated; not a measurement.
{"formula": "GdTe3", "space_group": "Cmcm", "property": "relaxed structure and formation energy", "method": {"name": "r²SCAN+rVV10", "program": "dft", "known_error": "On layered crystals in our tests, it missed measured formation enthalpies by 0.08 eV per atom and volumes by 1.9% on average. Its competing phases and elements may have used any of our builds. Put on one zero, their energies agreed within 0.13 meV per atom in nine of ten, but about one magnetic run in fifty ended in another state."}, "notes": ["A learned potential took the relaxation's first steps, and DFT finished it. No distortion of lower symmetry was looked for, except any that an order of spins or orbitals brings, so the crystal may be unstable against one.", "The values with spin–orbit coupling rest on a further run, with no atom moved and the spins started along c. All the others leave it out.", "The hull is built from a list of measured and predicted phases of these elements, in the same method. Most of those were relaxed by a learned potential and then loosely by DFT, which in a few left the potential's cell as it was.", "The states at the Fermi level are averaged over about 0.1 eV.", "A label such as Te1 counts that element's sites, in the structure's order.", "The formation energy is relative to ferromagnetic hcp Gd and trigonal Te.", "Our list of phases has no other structure of this formula, so none was compared."], "caution": "Some of these results are doubtful; see the notes after them.", "structure": {"cell": {"a": 4.293, "b": 25.854, "c": 4.368}, "sites": [["Gd", "4c", 0, 0.17, 0.25], ["Te", "4c", 0, 0.2946, 0.25], ["Te", "4c", 0, 0.5725, 0.25], ["Te", "4c", 0, 0.9273, 0.25]], "relaxed_in": "r²SCAN+rVV10", "before_relaxation": {"source": "a calculated one from the Open Quantum Materials Database", "space_group": "Cmcm", "cell": {"a": 4.345, "b": 26.477, "c": 4.346}, "sites": [["Gd", "4c", 0, 0.1711, 0.25], ["Te", "4c", 0, 0.2931, 0.25], ["Te", "4c", 0, 0.5758, 0.25], ["Te", "4c", 0, 0.9243, 0.25]]}}, "values": {"formation_energy_eV_per_atom": -1.091, "energy_above_hull_meV_per_atom": 0, "cohesive_energy_eV_per_atom": 4.04, "band_gap_eV": 0.0, "states_at_fermi_level_per_eV_per_atom": 0.2, "unenhanced_sommerfeld_coefficient_mJ_per_K2_per_mol_of_atoms": 0.47, "density_g_per_cm3": 7.4, "volume_Å3_per_atom": 30.3, "magnetic_order": "antiferromagnetic", "kind_of_order_is_decided_in_this_method": true, "net_moment_μB_per_formula_unit": 0.0, "formation_energy_with_spin_orbit_eV_per_atom": -1.086, "band_gap_with_spin_orbit_eV": 0.0, "states_at_fermi_level_with_spin_orbit_per_eV_per_atom": 0.21, "dimensions_of_bonding": 2, "is_polar": false, "nearest_neighbours_Å": {"Te–Te": 3.06, "Gd–Te": 3.2}, "neighbours": {"Gd": "9 Te at 3.20 to 3.33 Å", "Te1": "5 Gd (4 at 3.20 and 1 at 3.22 Å)", "Te2": "4 Te at 3.06 Å and 2 Gd at 3.31 Å", "Te3": "4 Te at 3.06 Å and 2 Gd at 3.33 Å"}, "lowest_mixture_of_other_formulas": [{"formula": "Gd2Te5", "space_group": "Cmcm", "share_of_atoms": 0.875, "formation_energy_eV_per_atom": -1.224, "structure_is_by_analogy": true}, {"formula": "Te", "share_of_atoms": 0.125}], "energy_above_that_mixture_meV_per_atom": -19}, "measured": ["Measured: formation enthalpy -385.9 kJ/mol (298 K, EMF of concentration cells against a GdTe electrode)."], "notes_on_the_results": {"notes": ["Through its 9 Te, Gd shares faces with 4 Gd, edges with 4 Gd, and corners with 4 Gd.", "The strongest bonds, judged by their lengths, form layers, and the shortest contact between those is Te–Te at 4.32 Å.", "r²SCAN+rVV10 can choose the wrong magnetic order in a metal."]}, "run_times": {"relaxation_and_ground_state": ["r²SCAN+rVV10 single point (8 atoms, 60 k-points, spin-polarised): 11 s on 4 vCPUs (AMD EPYC 9R45).", "r²SCAN+rVV10 single point, 11 runs (spin-polarised, light settings): from 8 s (8 atoms, 200 k-points) to 22 s (16 atoms, 120 k-points) on 16 vCPUs (AMD EPYC), summing to 2.5 min.", "r²SCAN+rVV10 relaxation, 3 runs (spin-polarised): from 17 s (8 atoms, 243 k-points, 7 steps) to 70 s (16 atoms, 240 k-points, 5 steps) on 16 vCPUs, summing to 2.2 min.", "r²SCAN+rVV10 single point with band energies (16 atoms, 240 k-points, bands at 152 k-points, spin-polarised): 92 s on 16 vCPUs (AMD EPYC).", "r²SCAN+rVV10 single point with density of states (16 atoms, 48 k-points, 384-point k-mesh for the density of states, spin-polarised): 45 s on 16 vCPUs (AMD EPYC).", "r²SCAN+rVV10+SOC single point with density of states (16 atoms, 48 k-points, 384-point k-mesh for the density of states): 20 min on 16 vCPUs (AMD EPYC).", "Together these used 7.2 vCPU-hours."]}}